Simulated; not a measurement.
{"formula": "Ba5Sb9", "space_group": "Fdd2", "property": "Mössbauer parameters", "of": {"nucleus": "121Sb"}, "method": {"name": "r²SCAN+rVV10", "program": "dft", "known_error": "In our tests its isomer shifts missed 16 measured ones by 0.5 mm/s on average, and its quadrupole couplings missed 83 measured ones of various elements, three of them Sb's, by 10% in the median."}, "notes": ["The parameters are for atoms at rest. Velocities are for the γ ray of 37.13 keV. The coupling is eQVzz, for the ground level's tabulated quadrupole moment Q of −543 mb (Stone, IAEA, INDC(NDS)-0833, 2021). A site's number counts its element's sites in the structure's order.", "The isomer shift is against InSb, from the density at the nucleus by a straight line that is fitted to the measured shifts of 16 sites. In our tests that line put InSb itself at +0.47 mm/s, and not at zero. How well it ranks similar crystals hasn't been tested.", "Spin–orbit coupling is left out, which can move the gradients at and beside Sb. In our tests it moved some heavy elements' by next to nothing, and Bi's in Bi₂Se₃ by over half."], "structure": {"cell": {"a": 17.727, "b": 20.934, "c": 11.362}, "sites": [["Ba", "8a", 0, 0, 0], ["Ba", "16b", 0.0151, 0.1066, 0.3686], ["Ba", "16b", 0.0244, 0.1941, 0.7832], ["Sb", "8a", 0, 0, 0.5963], ["Sb", "16b", 0.043, 0.3379, 0.6045], ["Sb", "16b", 0.1121, 0.2352, 0.4877], ["Sb", "16b", 0.1182, 0.0438, 0.7404], ["Sb", "16b", 0.1131, 0.1672, 0.0677]], "relaxed_in": "r²SCAN+rVV10", "starting_structure": "a guess, made by putting other elements into another crystal's structure, and relaxing or resizing it with learned potentials"}, "values": {"sites": {"Sb1": {"isomer_shift_mm_per_s": -0.39, "quadrupole_coupling_mm_per_s": 16.9, "Vzz_1e21_V_per_m2": -38.6, "asymmetry": 0.45, "Vzz_axis": "at 89° to its shortest bond (to Sb)"}, "Sb2": {"isomer_shift_mm_per_s": -0.3, "quadrupole_coupling_mm_per_s": 12.13, "Vzz_1e21_V_per_m2": -27.7, "asymmetry": 0.75, "Vzz_axis": "at 89° to its shortest bond (to Sb)"}, "Sb3": {"isomer_shift_mm_per_s": -0.18, "quadrupole_coupling_mm_per_s": -19.63, "Vzz_1e21_V_per_m2": 44.8, "asymmetry": 0.2, "Vzz_axis": "towards a neighbouring Sb"}, "Sb4": {"isomer_shift_mm_per_s": -0.57, "quadrupole_coupling_mm_per_s": 16.48, "Vzz_1e21_V_per_m2": -37.6, "asymmetry": 0.45, "Vzz_axis": "at 89° to its shortest bond (to Sb)"}, "Sb5": {"isomer_shift_mm_per_s": -1.31, "quadrupole_coupling_mm_per_s": 13.99, "Vzz_1e21_V_per_m2": -31.9, "asymmetry": 0.74, "Vzz_axis": "at 85° to its shortest bond (to Sb)"}}, "mean_isomer_shift_mm_per_s": -0.57}, "ground_state": {"method": "r²SCAN+rVV10", "program": "dft", "energy_above_hull_meV_per_atom": 76, "magnetic_order": "none"}, "notes_on_the_results": {"notes": ["By Löwdin's projections, Sb1's valence shell holds 1.61 s and 3.51 p electrons, of which the p orbital along the axis of Vzz holds 1.50 electrons, and the two across it 1.01 each on average; Sb3's valence shell holds 1.61 s and 3.71 p electrons, of which the p orbital along the axis of Vzz holds 0.88 electrons, and the two across it 1.41 each on average; Sb4's valence shell holds 1.63 s and 3.49 p electrons, of which the p orbital along the axis of Vzz holds 1.45 electrons, and the two across it 1.02 each on average. These counts move charge from anions to cations, so they compare only between sites with like neighbours, and to about 0.03 electron. In our tests such counts followed large changes of a gradient, but not always those of about 10%. In a few test crystals an s electron was worth about −19 mm/s of shift, and a p electron +1."]}, "run_times": {"this_property": ["r²SCAN+rVV10 single point with electric field gradients, 2 runs (28 atoms): 96 s (48 k-points) and 2.3 min (5×5×5 k-mesh) on 16 vCPUs (Intel Xeon).", "r²SCAN+rVV10 single point (28 atoms, 96 k-points): 1.9 min on 16 vCPUs (Intel Xeon).", "Together these used 93 vCPU-minutes."]}}